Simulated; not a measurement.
{"formula": "C16H10N4O4", "space_group": "P-1", "property": "Bader charges", "method": {"name": "r²SCAN+rVV10, with Bader's analysis of the density", "program": "our DFT code", "known_error": "In our tests on over 100 crystals, our DFT code's and VASP's mean charges of an element differed by 0.01 e in the median, and by about 0.3 e at most, in perchlorates, where our DFT code's match a calculation with all the electrons."}, "notes": ["Sites are numbered by element in the order of the structure's list, and are given only where an element's atoms differ by 0.05 e or more.", "A Bader charge is not an oxidation state: in a salt it's usually smaller, and in an alloy it also counts how the atoms share the space.", "Our own script averages the atoms' charges, and gives any maximum of the density on a bond between two like atoms of a non-metal or metalloid to those atoms.", "The remaining notes are on the crystal's structure and ground state.", "In a crystal of molecules, the gap in r²SCAN+rVV10 was typically 35 to 45% narrower than by G₀W₀ in our tests."], "values": {"mean_charges_e": {"C": 0.55, "H": 0.09, "O": -1.18, "N": -1.24}, "charges_of_unlike_sites_e": {"C1": 0.42, "C2": 1.71, "C3": 1.71, "C4": 0.0, "C5": -0.01, "C6": 0.0, "C7": 0.0, "C8": 0.67, "C9": 0.62, "C10": 0.93, "C11": 0.01, "C12": 0.4, "C13": 0.62, "C14": 0.02, "C15": 0.97, "C16": 0.7, "H1": 0.05, "H2": 0.07, "H3": 0.08, "H4": 0.08, "H5": 0.13, "H6": 0.15, "H7": 0.14, "H8": 0.06, "H9": 0.08, "H10": 0.09, "O1": -1.23, "O2": -1.22, "O3": -1.15, "O4": -1.14}, "mean_basin_volumes_Å3": {"C": 9.0, "H": 6.2, "O": 15.6, "N": 19.2}}, "structure": {"cell": {"a": 7.864, "b": 9.942, "c": 10.54, "alpha": 108.08, "beta": 106.39, "gamma": 100.33}, "sites": [["C", "2i", 0.0148, 0.2859, 0.4235], ["C", "2i", 0.0796, 0.834, 0.824], ["C", "2i", 0.1882, 0.8973, 0.3293], ["C", "2i", 0.2078, 0.6386, 0.2336], ["C", "2i", 0.2138, 0.7736, 0.2197], ["C", "2i", 0.2214, 0.9543, 0.9554], ["C", "2i", 0.2203, 0.5229, 0.1254], ["C", "2i", 0.24, 0.5497, 0.0075], ["C", "2i", 0.2379, 0.7899, 0.0975], ["C", "2i", 0.2599, 0.4366, 0.8937], ["C", "2i", 0.29, 0.0921, 0.9531], ["C", "2i", 0.2938, 0.0479, 0.5726], ["C", "2i", 0.277, 0.9367, 0.0866], ["C", "2i", 0.4037, 0.208, 0.0801], ["C", "2i", 0.4457, 0.7015, 0.6596], ["C", "2i", 0.4434, 0.1808, 0.2055], ["H", "2i", 0.0371, 0.7242, 0.4937], ["H", "2i", 0.034, 0.397, 0.4235], ["H", "2i", 0.145, 0.2588, 0.4368], ["H", "2i", 0.1548, 0.0355, 0.5754], ["H", "2i", 0.1949, 0.6232, 0.3283], ["H", "2i", 0.2121, 0.4156, 0.1322], ["H", "2i", 0.2491, 0.109, 0.8536], ["H", "2i", 0.3413, 0.1475, 0.5541], ["H", "2i", 0.3893, 0.0495, 0.6704], ["H", "2i", 0.4603, 0.3169, 0.0834], ["O", "2i", 0.0634, 0.2373, 0.177], ["O", "2i", 0.0776, 0.9637, 0.3004], ["O", "2i", 0.1254, 0.8195, 0.7096], ["O", "2i", 0.2973, 0.921, 0.4606], ["N", "2i", 0.2495, 0.6795, 0.993], ["N", "2i", 0.2816, 0.3467, 0.8043], ["N", "2i", 0.3557, 0.6054, 0.5519], ["N", "2i", 0.3848, 0.0479, 0.209]], "relaxed_in": "r²SCAN+rVV10", "starting_structure": "a measured one from the Crystallography Open Database"}, "ground_state": {"method": "r²SCAN+rVV10", "program": "our DFT code", "energy_above_hull_meV_per_atom": 319, "magnetic_order": "none"}, "notes_on_the_results": {"notes": ["The basins leave out 4% of the cell, where the density is under 0.001 electrons per bohr³.", "The remaining notes are on the crystal's structure and ground state.", "Its volume ends 9% smaller than in the measured structure from which it began. The calculation leaves out thermal and zero-point expansion."]}, "run_times": {"this_property": ["Our DFT code, r²SCAN+rVV10 single point with Bader charges (68 atoms, 72 k-points): 73 s on 16 vCPUs (Intel Xeon)."]}}